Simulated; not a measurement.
{"formula": "Ca2Ag2F7", "space_group": "C2/m", "property": "plasma frequency and Fermi velocity", "method": {"name": "r²SCAN", "program": "The DFT code and BoltzTraP2 26.3.1", "known_error": "In our tests on 28 metals, its plasma frequencies missed the measured ones by 13% in the median and were mostly too high, most of all in the magnets Fe and FeSn, at 1.7 and 2.6 times the measured."}, "notes": ["BoltzTraP2 interpolated the bands from 1036 irreducible k-points. The sums over the Fermi surface are at 300 K, without spin–orbit coupling. The plasma frequency is Drude's, unscreened. All electrons are taken to have one mean free path λ, which isn't calculated. Correlations that make electrons heavier are left out.", "These are the figures of the magnetic order that is given, and can change much with that order.", "The remaining notes are on the crystal's structure and ground state.", "Without a U, r²SCAN can turn an insulating oxide or halide with moments into a metal.", "r²SCAN can give a metal moments that are too large, or that the real one lacks, and can choose the wrong order."], "caution": "Some of these results are doubtful; see the notes after them.", "structure": {"cell": {"a": 8.106, "b": 7.384, "c": 5.498, "beta": 96.14}, "sites": [["Ag", "4g", 0, 0.2412, 0], ["Ca", "4i", 0.274, 0, 0.5033], ["F", "2c", 0, 0, 0.5], ["F", "4i", 0.4788, 0, 0.254], ["F", "8j", 0.2221, 0.2449, 0.2431]], "relaxed_in": "r²SCAN", "starting_structure": "a calculated one from the Alexandria database"}, "values": {"plasma_frequency_eV": 0.39, "rms_fermi_velocity_1e5_m_per_s": 0.66, "resistivity_times_mean_free_path_1e-16_ohm_m2": 237, "lowest_plasma_frequency_eV": 0.2, "highest_plasma_frequency_eV": 0.46, "resistivity_times_mean_free_path_along_best_axis_1e-16_ohm_m2": 170, "resistivity_times_mean_free_path_along_worst_axis_1e-16_ohm_m2": 736, "spin_polarisation_of_current_percent": -100}, "ground_state": {"method": "r²SCAN", "program": "dft", "energy_above_hull_meV_per_atom": 107, "magnetic_order": "ferromagnetic", "kind_of_order_is_decided_in_this_method": false}, "notes_on_the_results": {"notes": ["The plasma frequency is 0.20 eV at 2° from the normal to the ab plane and 0.46 across that direction, with a root mean square of 0.39.", "The resistivity times λ is 170 × 10⁻¹⁶ Ω m² along b, 186 along a and 736 normal to the ab plane, with a harmonic mean of 237.", "The mean plasma frequency is 0.00 eV for the majority spin and 0.39 eV for the minority spin, which add in squares. In these sums the two spins have 0.00 and 0.20 states per eV and atom. With one relaxation time, the current's spin polarisation is 100%, in favour of the minority spin.", "In this method it has few carriers, whose number rests on a slight overlap of the bands, so these figures are only rough.", "The remaining notes are on the crystal's structure and ground state.", "The magnetic order is undecided, since the lowest states are too close to rank with confidence."]}, "run_times": {"this_property": ["r²SCAN single point with band energies, 6 runs (11 atoms, 576 k-points, spin-polarised): from 28 s (bands at 141 k-points) to 47 s (bands at 518 k-points) on 16 vCPUs (AMD EPYC), summing to 3.9 min.", "BoltzTraP2, band interpolation and Boltzmann transport, 3 runs (11 atoms, 2 bands): from 3 s (141 irreducible k-points) to 8 s (1,036 irreducible k-points) on 4 vCPUs (AMD EPYC), summing to 14 s.", "Together these used 64 vCPU-minutes."]}}